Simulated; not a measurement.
{"formula": "Na2ThSnTe4", "space_group": "P2/m", "property": "electric field gradients and quadrupole couplings", "method": {"name": "r²SCAN+rVV10", "program": "dft", "known_error": "In our tests on 74 crystals, 83 quadrupole couplings of various elements lay typically 10% from the measured ones, and within 25% four times in five, though small ones can be far off."}, "notes": ["The gradients are for atoms at rest. Vzz is the tensor's principal value of largest size. A coupling is the size of eQVzz/h, for the isotope's tabulated quadrupole moment Q (Stone, IAEA, INDC(NDS)-0833, 2021). A site's number counts its element's sites in the structure's order.", "Spin–orbit coupling is left out, which can move the gradients at and beside Th, Sn and Te. In our tests it moved some heavy elements' by next to nothing, and Bi's in Bi₂Se₃ by over half.", "We haven't compared a gradient at Th with measurement, so the known error doesn't cover it.", "The remaining notes are on the crystal's structure and ground state.", "Without spin–orbit coupling, a narrow gap in r²SCAN+rVV10 of a compound of Sb, Te, Hg or Tl can be too wide as well as too narrow."], "values": {"sites": {"Na1": {"Vzz_1e21_V_per_m2": 0.127, "asymmetry": 0.48, "Vzz_axis": "at 15° to its shortest bond (to Te)", "isotope": "23Na", "quadrupole_coupling_size_MHz": 0.318, "highest_NQR_line_MHz": 0.165}, "Na2": {"Vzz_1e21_V_per_m2": -0.163, "asymmetry": 0.31, "Vzz_axis": "towards a neighbouring Te", "isotope": "23Na", "quadrupole_coupling_size_MHz": 0.409, "highest_NQR_line_MHz": 0.208}, "Th": {"Vzz_1e21_V_per_m2": -12.1, "asymmetry": 0.53, "isotope": "229Th", "quadrupole_coupling_size_MHz": 909, "highest_NQR_line_MHz": 260}, "Sn": {"Vzz_1e21_V_per_m2": 3.06, "asymmetry": 0.07}, "Te1": {"Vzz_1e21_V_per_m2": 9.45, "asymmetry": 0.08}, "Te2": {"Vzz_1e21_V_per_m2": -14.4, "asymmetry": 0.01}}}, "structure": {"cell": {"a": 7.737, "b": 4.533, "c": 7.918, "beta": 109.13}, "sites": [["Na", "1a", 0, 0, 0], ["Na", "1f", 0, 0.5, 0.5], ["Th", "1e", 0.5, 0.5, 0], ["Sn", "1g", 0.5, 0, 0.5], ["Te", "2m", 0.2604, 0, 0.7558], ["Te", "2n", 0.2614, 0.5, 0.2478]], "relaxed_in": "r²SCAN+rVV10", "starting_structure": "a calculated one from the Alexandria database"}, "ground_state": {"method": "r²SCAN+rVV10", "program": "dft", "energy_above_hull_meV_per_atom": 18, "magnetic_order": "none"}, "run_times": {"this_property": ["r²SCAN+rVV10 single point with electric field gradients (8 atoms, 144 k-points): 28 s on 4 vCPUs (Intel Xeon)."]}}